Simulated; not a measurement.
{"formula": "YNbCo2Sb2", "space_group": "Pmn2_1", "property": "Bader charges", "method": {"name": "r²SCAN, with Bader's analysis of the density", "program": "our DFT code", "known_error": "In our tests on over 100 crystals, our DFT code's and VASP's mean charges of an element differed by 0.01 e in the median, and by about 0.3 e at most, in perchlorates, where our DFT code's match a calculation with all the electrons."}, "notes": ["Sites are numbered by element in the order of the structure's list, and are given only where an element's atoms differ by 0.05 e or more.", "A Bader charge is not an oxidation state: in a salt it's usually smaller, and in an alloy it also counts how the atoms share the space.", "Our own script averages the atoms' charges, and gives any maximum of the density on a bond between two like atoms of a non-metal or metalloid to those atoms.", "The values leave out spin–orbit coupling.", "The remaining notes are on the crystal's structure and ground state.", "r²SCAN puts the magnetic metals Cr, Fe and Co too low in energy beside many of their compounds, so one that has been made can seem unstable, most of all where that element is among its competing phases."], "caution": "The crystal's structure or ground state is in some doubt; see the notes after the results.", "structure": {"cell": {"a": 4.304, "b": 8.684, "c": 6.119}, "sites": [["Y", "2a", 0, 0.1223, 0], ["Nb", "2a", 0, 0.6212, 0.0164], ["Co", "2a", 0, 0.3899, 0.2731], ["Co", "2a", 0, 0.8445, 0.2309], ["Sb", "2a", 0, 0.1363, 0.4993], ["Sb", "2a", 0, 0.6209, 0.5197]], "relaxed_in": "r²SCAN", "starting_structure": "a calculated one from the Open Quantum Materials Database"}, "values": {"mean_charges_e": {"Y": 1.58, "Nb": 1.18, "Co": -0.78, "Sb": -0.6}, "charges_of_unlike_sites_e": {"Co1": -0.75, "Co2": -0.82, "Sb1": -0.71, "Sb2": -0.48}, "mean_basin_volumes_Å3": {"Y": 15.0, "Nb": 15.4, "Co": 15.6, "Sb": 26.3}}, "ground_state": {"method": "r²SCAN", "program": "our DFT code", "energy_above_hull_meV_per_atom": 69, "magnetic_order": "none"}, "notes_on_the_results": {"notes": ["The remaining notes are on the crystal's structure and ground state.", "Without spin–orbit coupling, a narrow gap in r²SCAN of a compound of Sb, Te, Hg or Tl can be too wide as well as too narrow."]}, "run_times": {"this_property": ["Our DFT code, r²SCAN single point with Bader charges (12 atoms, 180 k-points): 60 s on 4 vCPUs (AMD EPYC)."]}}